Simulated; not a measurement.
{"material": "amorphous Si₇₉Al₂₁ oxide", "family": "silicate, aluminate and oxynitride glasses", "design": {"Al": 21, "Mg": 0, "Sr": 0, "La": 0, "Y": 0, "Sc": 0, "Ta": 0, "Ti": 0, "nitrogen": 0}, "nominal_atomic_percent": {"Si": 27.29, "Al": 7.25, "O": 65.46}, "method": "A learned potential (a NEP fitted to r²SCAN) cooled 16 melts of about 400 atoms from 3990 K at 7 K/ps in LAMMPS. Anions were kept from pairing in the melts, and any percentage of N in the name is of the anions. The densities and neighbours are the potential's, at 300 K, over the 16 that stayed amorphous. The mean coordination counts the anions around a cation, which lie within 2.4 Å of Al and 2.1 Å of Si. The neighbours are counted in the same way. The rest are means over small cells, which the potential quenched faster. r²SCAN in the DFT code relaxed the atoms without spin, in a cell whose volume the potential had set, and HSE06 was run on the result. A gap lies between a cell's highest filled and lowest empty levels at Γ, so tail and defect states count. The formation energy is from the elements' crystals and O₂ and N₂ molecules, with no correction. The quench is many orders of magnitude faster than any real melt's, and the glass has no hydrogen or pores, so a deposited film may be denser or lighter. This composition may crystallise or unmix when it is really melted.", "check_against_measurements": {"summary": "This method's density was compared with 56 measurements on bulk silicate, aluminate and oxynitride glasses, of which 23 were new after the potential's last refit. It was 4% low on average and 11% low at worst, in the only glass with Ta, and a change between two glasses was off by 3.7% (root mean square). Only one glass had Ti, and every one with nitrogen also had Mg, Sr, Sc, Y or La. The number density is the same quantity over the known mean mass, so it has the same errors. No deposited film was compared, and nor was any gap, formation energy or coordination number.", "properties": {"density": {"bar": "met", "least_change_taken_as_resolved": "8%"}, "number density": {"bar": "met", "least_change_taken_as_resolved": "8%"}}}, "density_g_per_cm3": {"mean": 2.275, "standard_error": 0.011}, "atoms_per_nm3": {"mean": 68.197, "standard_error": 0.33}, "mean_coordination": {"mean": 4.023, "standard_error": 0.005}, "formation_energy_ev_per_atom": {"mean": -2.928, "standard_error": 0.007}, "r2scan_gap_ev": {"mean": 4.881, "standard_error": 0.102}, "hse06_gap_ev": {"mean": 5.995, "standard_error": 0.109}, "each_glass_density_g_per_cm3": [2.245, 2.361, 2.349, 2.266, 2.321, 2.26, 2.31, 2.279, 2.246, 2.273, 2.194, 2.247, 2.309, 2.238, 2.254, 2.256], "neighbours": {"Al": {"O": {"number": 4.112, "distance_angstrom": 1.795}}, "Si": {"O": {"number": 3.999, "distance_angstrom": 1.626}}}, "small_cells": {"asked": 6, "relaxed": 6, "with_hse06": 6, "whose_relaxation_ended_early": 0, "with_crystalline_order": 0}, "run_times": ["a learned potential's quench at 7 K/ps in LAMMPS, 4 melts to a run, 4 runs (400 to 402 atoms): 3,834 to 3,898 s each on 4 vCPUs (AMD EPYC).", "a learned potential's quench of 6 small cells in LAMMPS (81 atoms): 291 s on 4 vCPUs (AMD EPYC).", "r²SCAN relaxation, 6 runs (81 atoms): 17 to 79 s each on 16 vCPUs (AMD EPYC, Intel Xeon).", "r²SCAN single point, 6 runs (81 atoms): 5 to 12 s each on 16 vCPUs (AMD EPYC).", "HSE06 single point, 6 runs (81 atoms): 13 to 28 s each on 16 vCPUs (AMD EPYC, Intel Xeon)."]}